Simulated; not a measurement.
{"formula": "Sr2MnPaO6", "space_group": "I4/mmm", "property": "band gap", "method": {"name": "HSE06, without phonons or spin–orbit coupling, but for the values that name the coupling", "program": "dft", "known_error": "In our tests on 44 magnetic insulators of 3d metals, HSE06 missed the measured gap, mostly an edge of absorption, by 0.7 eV on average, and was usually too wide."}, "notes": ["Whether the gap is direct is judged in the zone of the magnetic cell, which is twice as large as the crystal's primitive cell and folds its bands.", "Excitations within a partly filled d shell can absorb light far below this gap.", "That is with the moments along c, and is only an estimate, since a magnet's band edges may be other states in the two methods.", "The remaining notes are on the crystal's structure and ground state.", "Few compounds of Pa have been made, so a missing competing phase is likelier than usual.", "r²SCAN+U can choose the wrong magnetic order, or give one to a crystal that really has none.", "With a U, an order of the d orbitals can distort a crystal far more than it really does."], "structure": {"cell": {"a": 5.767, "c": 8.605}, "sites": [["Sr", "4d", 0, 0.5, 0.25], ["Mn", "2a", 0, 0, 0], ["Pa", "2b", 0, 0, 0.5], ["O", "4e", 0, 0, 0.2549], ["O", "8h", 0.2351, 0.2351, 0]], "relaxed_in": "r²SCAN+U (U = 1.7 eV on Mn)", "starting_structure": "a guess, made by putting other elements into a known structure and scaling its cell"}, "values": {"band_gap_eV": 2.93, "gap_type": "indirect", "least_direct_gap_eV": 3.15, "band_gap_with_spin_orbit_eV": 2.91, "sizes_of_the_largest_moments_within_atomic_spheres_μB": {"Mn": 3.3}}, "ground_state": {"method": "r²SCAN+U", "program": "dft", "energy_above_hull_meV_per_atom": 81, "band_gap_eV": 1.42, "band_gap_with_spin_orbit_eV": 1.4, "magnetic_order": "antiferromagnetic"}, "notes_on_the_results": {"notes": ["The gap with spin–orbit coupling is HSE06's, less the 0.02 eV that the coupling takes from the gap in r²SCAN+U on this structure.", "The remaining notes are on the crystal's structure and ground state.", "The crystal's relaxation began in space group Fm-3m with 10 atoms in the primitive cell, and didn't keep that symmetry."]}, "run_times": {"this_property": ["HSE06 single point with band energies (20 atoms, 32 k-points, bands at 1 k-point, spin-polarised): 3.6 min on 16 vCPUs (Intel Xeon)."]}}